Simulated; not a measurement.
{"formula": "Sn2WO5", "space_group": "P2_1/c", "property": "surface energy and band edges", "of": {"face": "(1 1 0)", "termination": "SnO, with O at 0.19 Å, half a plane of Sn2O2 at 0.59 Å and SnWO at 1.28 Å beneath it as cut"}, "method": {"name": "r²SCAN+rVV10 on a slab, with HSE06 for the band edges that are marked so", "program": "dft", "known_error": "In our tests on ten faces, ionisation energies were on average 0.4 eV off in HSE06 and 0.8 in r²SCAN, and up to 1.1 and 1.7 too low (MgO), and seven faces' affinities 0.3 and 0.4 eV off on average, and up to 0.9 and 1.2; the surface energy is untested."}, "notes": ["The cut isn't flat, but goes round some atoms.", "The cut breaks 6.1 Sn–O (2.29 to 2.53 Å) bonds per nm², for the two new faces together.", "The slab is bare and stoichiometric. A learned potential (PET-OMat) chose its cut and starting positions, from which r²SCAN+rVV10 relaxed it, with its middle held. A reconstruction may have been missed.", "The values leave out spin–orbit coupling.", "The remaining notes are on the crystal's structure and ground state.", "The gap in r²SCAN+rVV10 is typically 20 to 30% too narrow, by our tests."], "values": {"surface_energy_J_per_m2": 0.29, "ionisation_energy_eV": 5.9, "electron_affinity_eV": 3.69, "ionisation_energy_hse06_eV": 6.19, "electron_affinity_hse06_eV": 3.33, "gap_at_face_eV": 2.21, "tensile_surface_stress_averaged_over_directions_N_per_m": 0.4, "outer_atoms_move_out_from_slab_middle_A": {"O": -0.1, "Sn": -0.12}}, "structure": {"cell": {"a": 7.943, "b": 13.651, "c": 10.61, "beta": 114.41}, "sites": [["Sn", "4e", 0.059, 0.1501, 0.1083], ["Sn", "4e", 0.1931, 0.0982, 0.7984], ["Sn", "4e", 0.2601, 0.6476, 0.041], ["Sn", "4e", 0.4036, 0.6019, 0.7297], ["W", "4e", 0.2243, 0.168, 0.4626], ["W", "4e", 0.4317, 0.6736, 0.3954], ["O", "4e", 0.0161, 0.2157, 0.4862], ["O", "4e", 0.1479, 0.0587, 0.3755], ["O", "4e", 0.1756, 0.2372, 0.2921], ["O", "4e", 0.2212, 0.7193, 0.4167], ["O", "4e", 0.3082, 0.1134, 0.6507], ["O", "4e", 0.3119, 0.1809, 0.0617], ["O", "4e", 0.3516, 0.5633, 0.3046], ["O", "4e", 0.3741, 0.7419, 0.2206], ["O", "4e", 0.4825, 0.119, 0.9201], ["O", "4e", 0.4856, 0.1773, 0.5161]], "relaxed_in": "r²SCAN+rVV10", "starting_structure": "a calculated one from the Materials Project", "slab": {"atoms": 192, "thickness_A": 19.2, "surface_cell": {"a": 10.61, "b": 15.79, "gamma": 78.0}}}, "ground_state": {"method": "r²SCAN+rVV10", "program": "dft", "energy_above_hull_meV_per_atom": 29, "magnetic_order": "none"}, "run_times": {"this_property": ["The learned potential PET-OMat, first guess at the structure, which DFT may not use (64 atoms): 24 s on 4 vCPUs (AMD EPYC).", "The learned potential PET-OMat, screening and relaxations of candidate slabs, 4 runs: from 7.0 min (at most 128 atoms, 1 face) to 20 min (at most 200 atoms, 6 faces) on 16 vCPUs (AMD EPYC), summing to 50 min.", "r²SCAN+rVV10 relaxation in a fixed cell, 6 runs (cell with vacuum): from 38 s (64 atoms, 6 k-points, 6 steps) to 3.0 min (128 atoms, 4 k-points, 10 steps) on 16 vCPUs (AMD EPYC), summing to 12 min.", "r²SCAN+rVV10 single point, 12 runs: from 14 s (64 atoms, 4 k-points, cell with vacuum) to 2.2 min (192 atoms, 4 k-points, cell with vacuum) on 16 vCPUs (AMD EPYC), summing to 9.9 min.", "r²SCAN+rVV10 single point with band energies, 5 runs: from 15 s (64 atoms, 8 k-points, bands at 1 k-point) to 5.3 min (192 atoms, 4 k-points, bands at 14 k-points, cell with vacuum) on 16 vCPUs, summing to 11 min.", "HSE06 single point with band energies (64 atoms, 6 k-points, bands at 4 k-points): 86 s on 32 vCPUs (AMD EPYC).", "HSE06 single point, 3 runs (cell with vacuum): from 69 s (64 atoms, 4 k-points) to 4.2 min (128 atoms, 2 k-points) on 16 vCPUs (AMD EPYC), summing to 8.8 min.", "Together these used 25 vCPU-hours.", "These runs were for 3 cuts of its faces together."]}}